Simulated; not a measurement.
{"formula": "Na2S4O6·2H2O", "space_group": "C2", "property": "lattice thermal conductivity", "of": {"temperature_K": 300}, "method": {"name": "the phonons' Boltzmann equation with three-phonon, four-phonon and isotope scattering, and wave-like tunnelling between branches, on forces from r²SCAN", "program": "The DFT code, phono3py 4.13 and FourPhonon 1.3, with our own scripts for the force constants", "known_error": "In our tests near 300 K, some in PBEsol, crystals that were too anharmonic for this method or had imaginary modes came out at 0.3 to 4 times the measured value."}, "notes": ["The crystal is taken as perfectly ordered, and any mixing of its elements on one kind of site, as in a solid solution, would usually lower the conductivity, and greatly if their masses differ widely.", "An element's sites are numbered in the order in which the structure lists them.", "Wavevectors q are in the reciprocal axes of the conventional cell.", "The remaining notes are on the crystal's structure and ground state.", "The gap in r²SCAN is typically 20 to 30% too narrow, by our tests."], "caution": "Some of these results are doubtful; see the notes after them.", "structure": {"cell": {"a": 14.514, "b": 6.331, "c": 5.42, "beta": 105.7}, "sites": [["Na", "4c", 0.2278, 0, 0.4784], ["H", "4c", 0.086, 0.6464, 0.258], ["H", "4c", 0.0975, 0.6559, 0.5519], ["S", "4c", 0.0234, 0.085, 0.8414], ["S", "4c", 0.1343, 0.3193, 0.9168], ["O", "4c", 0.0892, 0.5271, 0.8836], ["O", "4c", 0.1245, 0.7058, 0.4171], ["O", "4c", 0.1813, 0.2672, 0.7183], ["O", "4c", 0.193, 0.2801, 0.1767]], "relaxed_in": "r²SCAN", "starting_structure": "a calculated one from the Materials Project"}, "values": {"conductivity_W_per_m_K": null}, "ground_state": {"method": "r²SCAN", "program": "dft", "energy_above_hull_meV_per_atom": 40, "magnetic_order": "none"}, "notes_on_the_results": {"notes": ["The conductivity isn't settled, since the calculation gives its phonons a mean width of 56.9% of their frequencies, counting none as over 100%, which is too wide for the method, whose limit is 8%. That width may be the method's error, since the crystal has stiff bonds, with phonons up to 3744 cm⁻¹, and where such bonds swing, as in a molecular ion, this method can overstate four-phonon scattering. Without four-phonon scattering, whose calculated rates are unsure once they are so high, the mean width would be 7.3%. The fitted force constants give no imaginary phonon.", "The solution itself came to 2.11 W/(m K), as a mean over directions. That and the figures below may be far off, and count as no values. In our tests, crystals that were too anharmonic mostly came out at 0.4 to 0.9 times their measured conductivities, but CuI at 4 times. The force constants were fitted to the forces in 142 randomly displaced supercells, with Born charges found by perturbation theory with r²SCAN.", "By direction, the solution came to 1.62 W/(m K) along a, 1.15 along b and 3.72 along c, and its principal values are 1.15, 1.45 and 3.72. The lowest lies along b.", "The heat capacity is 2.03 MJ/(m³ K). In displacements as large as classical thermal motion's, the cubic forces are 16% of the harmonic ones. The strongest bonds set that figure, which says little of a loosely held atom. Over all the modes, most of which carry little heat, the phonons' widths are on average 56.9% of their frequencies, and would be 7.3% without four-phonon scattering. Four-phonon collisions make 72% of the scattering of those that carry the heat.", "Half of the heat is carried by phonons below 33 cm⁻¹, and nine tenths below 187, in a spectrum that reaches 3744 and whose widest gap runs from 1620 to 3632. Half is carried by free paths of over 2.0 nm, in modes that hold 0.37% of the heat capacity. Half is carried by phonons that are faster than 2.3 km/s, and half by those that live longer than 0.74 ps. These medians follow whichever modes still carry the heat, so more scattering can raise them. Those figures are of the mean over directions. In the worst one, half of the heat is carried by modes that hold 0.18% of the heat capacity, and the carriers' velocities have a median component that way of 1.8 km/s, and their lifetimes a median of 0.74 ps. In the best, those are 0.19%, 1.9 km/s and 0.73 ps.", "By frequency, in steps of 25 cm⁻¹ from zero, the shares of the heat are 29, 43, 10, 3, 2, 1, 1, 2, 3 and 2%, with 4% above 250. By branch, counted from the lowest at each wavevector, the first 6 carry 20, 37, 23, 1, 1 and 1%, and the other 48 together 16%.", "These are the 8 modes with the largest shares of the heat on this mesh of 378 wavevectors, each with its number of equivalent wavevectors, its frequency, speed and lifetime, and their joint share: branch 2 at q = (0, 0, 1/9), ×2, 19 cm⁻¹, 2.4 km/s, 4.8 ps, 4.8%; branch 2 at q = (1/3, 1/7, −1/9), ×4, 32 cm⁻¹, 2.7 km/s, 1.9 ps, 4.7%; branch 3 at q = (0, 1/7, 0), ×2, 31 cm⁻¹, 4.0 km/s, 1.4 ps, 4.4%; branch 2 at q = (1/3, 0, 0), ×2, 19 cm⁻¹, 2.4 km/s, 2.9 ps, 3.6%; branch 3 at q = (0, 1/7, 1/9), ×4, 42 cm⁻¹, 3.8 km/s, 0.74 ps, 3.5%; branch 1 at q = (1/3, 0, 0), ×2, 15 cm⁻¹, 2.1 km/s, 3.6 ps, 3.4%; branch 2 at q = (1/3, 0, −1/9), ×2, 20 cm⁻¹, 2.4 km/s, 2.8 ps, 3.2%; branch 1 at q = (0, 0, 1/9), ×2, 14 cm⁻¹, 2.4 km/s, 3.0 ps, 3.2%. The modes nearest Γ also stand for the longer waves that the mesh misses, so their shares, and those of the lowest frequencies, depend on the mesh. The four-phonon rates are sampled at random, so the lifetime and share of a mode that is scattered mostly that way can be far off.", "It would be 19% higher without four-phonon scattering, the same with one isotope of each element, and the same by relaxation times. Tunnelling between modes gives 96% of it, or 2.0 W/(m K), which is left out of the shares of the heat above. In grains of 100 nm, whose walls scatter every phonon, it is 2.11 W/(m K), or 100% as much. That includes 2.0 W/(m K) of tunnelling, which was calculated again with the walls' scattering added to the modes' widths. Of the heat in those grains, tunnelling aside, half is carried below 34 cm⁻¹ and nine tenths below 192, and the lowest three branches carry 79%. With tunnelling, the conductivity within such a grain is 1.61 W/(m K) along a, 1.15 along b and 3.72 along c. Tunnelling isn't calculated again for the mean values without four-phonon scattering and with one isotope of each element, but is held at 2.0 W/(m K).", "By the fitted force constants, the lowest optical mode at Γ is 66 cm⁻¹, with 65% of its kinetic energy on S (61% on S1) and 32% on O (12% on O4 and 11% on O3); and the lowest mode of the waves that double the cell, at the zone-boundary point q = (1, 0, 0), is 39 cm⁻¹, moving the atoms mostly along b, with 48% of its kinetic energy on O (19% on O3 and 15% on O4), 31% on S (20% on S2 and 10% on S1) and 21% on Na. Under 40 cm⁻¹ the fit can be off by tens of cm⁻¹, and can hide a weak instability. A mode can be low because its atoms are heavy, so these shares needn't show which atom is held most loosely.", "At 300 K its phonons are strongly damped. Heat then also shifts their frequencies, which is left out, and can change the value by a third or more. The widths and the four-phonon share may be too high, and the conductivity too low, since the crystal has stiff bonds, with phonons up to 3744 cm⁻¹, and where such bonds swing, as in a molecular ion, this method can overstate four-phonon scattering. Hydrogen's zero-point motion is large, and its effect on the force constants is left out. In our test, r²SCAN gave LiH 1.5 times its measured conductivity, and NaH 3 times a pressed pellet's.", "A separate calculation of its harmonic spectrum, by frozen waves, found no imaginary mode at its own wavevectors."]}, "run_times": {"this_property": ["Drawing of randomly displaced supercells: 3 s on 4 vCPUs (AMD EPYC).", "r²SCAN single point, 58 runs: from 10 s (72 atoms, 2 k-points) to 23 s (54 atoms, 6 k-points) on 4 vCPUs, summing to 15 min.", "r²SCAN single point, 88 runs: from 5 s to 16 s (both of those: 72 atoms, 4 k-points) on 16 vCPUs, summing to 11 min.", "r²SCAN DFPT permittivity and Born charges with their ground state (18 atoms, 48 k-points, further k-points of its own for the field's response): 22 s on 16 vCPUs (AMD EPYC).", "phono3py and FourPhonon, phonon Boltzmann transport with three-phonon scattering and randomly sampled four-phonon processes, after a fit of force constants to given forces (18 atoms, 378 three-phonon q-points): 9.3 min on 16 vCPUs (AMD EPYC).", "Together these used 6.6 vCPU-hours."]}}